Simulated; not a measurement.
{"formula": "Ti3Ni3Ge2Si", "space_group": "P-62m", "property": "band gap", "method": {"name": "HSE06, without phonons or spin–orbit coupling", "program": "dft", "known_error": "In our tests HSE06 closed several narrow gaps, of up to 0.3 eV, and an optical one of 0.75 eV. A zero can also be false where the real crystal has a lower symmetry."}, "caution": "The crystal's structure or ground state is in some doubt; see the notes after the results.", "values": {"band_gap_eV": 0.0}, "structure": {"cell": {"a": 6.174, "c": 3.658}, "sites": [["Ti", "3f", 0.4185, 0, 0], ["Ni", "3g", 0.7586, 0, 0.5], ["Ge", "2d", "1/3", "2/3", 0.5], ["Si", "1a", 0, 0, 0]], "relaxed_in": "r²SCAN", "starting_structure": "a calculated one from the Open Quantum Materials Database"}, "ground_state": {"method": "r²SCAN", "program": "dft", "energy_above_hull_meV_per_atom": 60, "band_gap_eV": 0.0, "magnetic_order": "ferromagnetic", "kind_of_order_is_decided_in_this_method": false}, "notes_on_the_results": {"notes": ["Neither spin has a gap at the Fermi level in HSE06.", "The remaining notes are on the crystal's structure and ground state.", "The magnetic order is undecided, since the lowest states are too close to rank with confidence. DFT often gives a metal weak moments that the real one lacks, so this one's may not be real."]}, "run_times": {"this_property": ["HSE06 single point with band energies (9 atoms, 200 k-points, bands at 11 k-points, spin-polarised): 3.3 min on 16 vCPUs (AMD EPYC)."]}}